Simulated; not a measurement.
{"formula": "AgAlSeS", "space_group": "Cc", "property": "Raman spectrum", "method": {"name": "harmonic modes at Γ, from force constants, Born charges and Raman tensors by perturbation theory in r²SCAN, with Placzek's formula for a powder's areas at 532 nm and 300 K, off resonance", "program": "The DFT code, with our own scripts for the modes, their symmetries and their areas", "known_error": "In our tests on 40 insulators, half of 110 measured Raman lines were met within 1.4%, and nine in ten within 7%; the line of largest area was the one that is measured strongest in 8 of 10 crystals (whose spectra we took from memory), and no efficiency was set against a measured one."}, "notes": ["Strongest means of largest area. Widths aren't calculated, and a narrow line may stand taller.", "Stability away from Γ wasn't calculated.", "The remaining notes are on the crystal's structure and ground state.", "r²SCAN puts Cu's and Ag's filled d levels too high, so such a compound's gap is typically 0.6 to 1.1 eV too narrow, and can close."], "caution": "Some of these results are doubtful; see the notes after them.", "values": {"lines_allowed_by_symmetry": 21, "strongest_line_cm-1": 243, "strongest_line_percent_of_area": 43, "strongest_line_efficiency_1e-9_per_cm_per_sr": 640, "total_efficiency_1e-9_per_cm_per_sr": 1500, "lines": [{"frequency_cm-1": 32, "symmetry": "A″", "area_percent_of_strongest": null, "kinetic_energy_and_motion": "Ag 75%, Se 17%"}, {"frequency_cm-1": 35, "symmetry": "A′", "area_percent_of_strongest": null, "kinetic_energy_and_motion": "Ag 76%"}, {"frequency_cm-1": 55, "symmetry": "A″", "area_percent_of_strongest": "<1", "kinetic_energy_and_motion": "Ag 92%"}, {"frequency_cm-1": 67, "symmetry": "A′", "area_percent_of_strongest": 34, "kinetic_energy_and_motion": "Ag 50%, Se 27%, Al 17%"}, {"frequency_cm-1": 101, "symmetry": "A″", "area_percent_of_strongest": 10, "kinetic_energy_and_motion": "Ag 50%, Se 29%"}, {"frequency_cm-1": 103, "symmetry": "A′", "area_percent_of_strongest": 8, "kinetic_energy_and_motion": "Ag 50%, Al 18%, Se 16%"}, {"frequency_cm-1": 152, "symmetry": "A″", "area_percent_of_strongest": 10, "kinetic_energy_and_motion": "Se 82%, Ag 16%"}, {"frequency_cm-1": 152, "symmetry": "A′", "area_percent_of_strongest": 11, "kinetic_energy_and_motion": "Se 73%, Ag 18%"}, {"frequency_cm-1": 159, "symmetry": "A″", "area_percent_of_strongest": 1, "kinetic_energy_and_motion": "Se 71%"}, {"frequency_cm-1": 167, "symmetry": "A′", "area_percent_of_strongest": 18, "kinetic_energy_and_motion": "Se 56%, Al 22%"}, {"frequency_cm-1": 220, "symmetry": "A′", "area_percent_of_strongest": 24, "kinetic_energy_and_motion": "S 83%"}, {"frequency_cm-1": 224, "symmetry": "A″", "area_percent_of_strongest": 9, "kinetic_energy_and_motion": "S 75%"}, {"frequency_cm-1": 226, "symmetry": "A″", "area_percent_of_strongest": 3, "kinetic_energy_and_motion": "S 76%"}, {"frequency_cm-1": 243, "symmetry": "A′", "area_percent_of_strongest": 100, "kinetic_energy_and_motion": "S 67%, Se 16%, Al 15%"}, {"frequency_cm-1": 281, "symmetry": "A″", "area_percent_of_strongest": 1, "kinetic_energy_and_motion": "Se 39%, S 32%, Al 29%; stretches Al–Se"}, {"frequency_cm-1": 342, "symmetry": "A′", "area_percent_of_strongest": "<1", "kinetic_energy_and_motion": "Al 73%, Se 27%; stretches Al–Se"}, {"frequency_cm-1": 362, "symmetry": "A″", "area_percent_of_strongest": "<1", "kinetic_energy_and_motion": "Al 90%; stretches Al–Se"}, {"frequency_cm-1": 397, "symmetry": "A′", "area_percent_of_strongest": "<1", "kinetic_energy_and_motion": "Al 73%, S 24%; stretches Al–S and Al–Se"}, {"frequency_cm-1": 413, "symmetry": "A″", "area_percent_of_strongest": "<1", "kinetic_energy_and_motion": "S 56%, Al 42%; stretches Al–S"}, {"frequency_cm-1": 415, "symmetry": "A″", "area_percent_of_strongest": "<1", "kinetic_energy_and_motion": "Al 72%, S 28%; stretches Al–S"}, {"frequency_cm-1": 433, "symmetry": "A′", "area_percent_of_strongest": "<1", "kinetic_energy_and_motion": "S 53%, Al 47%; stretches Al–S"}], "optical_modes_by_where_symmetry_allows_them": {"Raman and infrared": "10A′ + 11A″"}, "mean_electronic_permittivity": 5.68}, "structure": {"cell": {"a": 8.291, "b": 8.303, "c": 6.677, "beta": 127.36}, "sites": [["Ag", "4a", 0, 0.1414, 0], ["Al", "4a", 0.016, 0.3799, 0.5011], ["Se", "4a", 0.1545, 0.1399, 0.747], ["S", "4a", 0.1173, 0.4013, 0.2543]], "relaxed_in": "r²SCAN", "starting_structure": "a calculated one, made by putting other elements into a structure from the Materials Project or the Crystallography Open Database and relaxing it with the learned potential PET-OMat"}, "ground_state": {"method": "r²SCAN", "program": "dft", "energy_above_hull_meV_per_atom": 4, "magnetic_order": "none"}, "notes_on_the_results": {"notes": ["Its lines under 50 cm⁻¹ aren't counted among the strongest, in the shares or in the efficiencies. They lie close to the laser's own line, and their areas go nearly as the inverse square of an unsure frequency. As calculated, and in percent of the strongest line above 50 cm⁻¹, those areas are under 1 at 32 and 4 at 35 cm⁻¹.", "With a least direct gap of only 2.12 eV in r²SCAN, the Raman strengths are rough, and in our test a gap of 1.2 eV gave ZnO the wrong strongest line. They grow fast as a gap narrows, so any error in the gap shows in them, and a laser of 2.33 eV that is near the real gap, or above it, gives other strengths, by resonance.", "Polar modes are given at their transverse frequencies, with only the Raman area that is scattered within about 15 cm⁻¹ of those. Their longitudinal and oblique waves scatter at other frequencies, up to 477 cm⁻¹, and are left out of the lines, the total and the shares."]}, "run_times": {"this_property": ["r²SCAN DFPT Γ-point phonons, permittivity and Born charges with their ground state (8 atoms, 80 k-points, 80-point k-mesh for the density and further k-points of its own for the field's response): 42 s on 16 vCPUs (AMD EPYC).", "r²SCAN DFPT Raman tensors and χ⁽²⁾ with their ground state (8 atoms, 4×4×4 k-mesh, 294-point k-mesh for the density and further k-points of its own for the field's response): 3.7 min on 16 vCPUs (AMD EPYC).", "Together these used 70 vCPU-minutes."]}}